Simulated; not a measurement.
{"formula": "BiZrSi2O8", "space_group": "I-4m2", "property": "optical response and colour of a metal", "method": {"name": "r²SCAN", "program": "dft", "known_error": "In our tests on 21 metals, its reflectance near 633 nm missed the measured one by 4 percentage points in the median, but by 19 to 28 in copper, TiN and AuAl₂, and in an earlier test by 38 in VN."}, "notes": ["The spectrum is that of independent particles, without local fields or spin–orbit coupling. The free electrons' damping isn't calculated, but taken as 0.1 eV. The transitions between bands are smeared by 0.1 eV, and their lifetimes, which would smooth peaks and dips, are left out.", "A reflectance is a flat surface's at normal incidence, and the colour is that of its mirror reflection in daylight. They and ε are means over polarisations. The film is free-standing and has that mean ε, and the sunlight is AM1.5G. The sphere is far smaller than the wavelength, and a value for a range is a mean over photon energy. The dip is the lowest clear local minimum from 390 to 750 nm, and its place is only rough.", "The lowest plasmon is taken as the first energy at which ε₁ rises through zero with an ε₂ under 2, or under 5 if that zero is sharp. The strongest peak of energy loss can lie far higher."], "caution": "The crystal's structure or ground state is in some doubt; see the notes after the results.", "structure": {"cell": {"a": 6.76, "c": 6.11}, "sites": [["Bi", "2a", 0, 0, 0], ["Zr", "2c", 0, 0.5, 0.25], ["Si", "2b", 0, 0, 0.5], ["Si", "2d", 0, 0.5, 0.75], ["O", "8i", 0.1875, 0, 0.6698], ["O", "8i", 0.3259, 0, 0.0661]], "relaxed_in": "r²SCAN", "starting_structure": "a calculated one from the Alexandria database"}, "values": {"unscreened_plasma_energy_of_free_electrons_eV": 2.37, "least_unscreened_plasma_energy_over_polarisations_eV": 0.29, "polarisation_of_plasmon_and_onset": "across c", "lowest_plasmon_eV": 1.28, "interband_onset_eV": 1.75, "width_of_clear_window_above_plasmon_eV": 0.47, "reflectance_percent": {"450 nm": 9, "550 nm": 14, "633 nm": 11, "650 nm": 12}, "permittivity_at_633_nm": {"ε1": 3.6, "ε2": 1.1}, "dip_in_reflectance": {"wavelength_nm": 440, "reflectance_percent": 7}, "interband_ε2": {"0.5 eV": 0.0, "0.75 eV": 0.0, "1 eV": 0.0, "1.25 eV": 0.02, "1.5 eV": 0.33, "2 eV": 0.99, "3 eV": 0.97, "5 eV": 0.49}, "colour_CIELAB": {"L*": 44, "a*": -11, "b*": 4, "C*": 12}, "sunlight_absorbed_by_an_opaque_piece_percent": 76, "daylight_through_a_10_nm_film_percent": 84, "width_of_hyperbolic_range_eV": 0.93, "absorption_of_a_small_sphere_in_water_um2_per_um3": {"400 to 700 nm": 8.9, "700 to 1350 nm": 14}, "mean_interband_ε2_from_800_to_2500_nm": 0.06}, "ground_state": {"method": "r²SCAN", "program": "dft", "energy_above_hull_meV_per_atom": 101, "magnetic_order": "none"}, "notes_on_the_results": {"notes": ["The free electrons' plasma energy is 2.37 eV (2.9 across c and 0.3 along c). The plasmon is given for light polarised across c, where the crystal conducts best. With the transitions between bands, the lowest plasmon lies at 1.28 eV, where that polarisation's ε₁ rises through zero and ε₂, with the free electrons' part, is 0.46. By axis, the lowest plasmons are: 1.28 eV across c and none under 8 eV along c.", "Up to 8 eV, the mean ε₂ of the transitions between bands has local peaks of 3.4 at 2.6 eV and 5.7 at 7.4 eV. For light polarised across c, the ε₂ of the transitions between bands first reaches 1 at 1.75 eV. It stays under 1 from the plasmon up to 1.75 eV, which is a clear window of 0.47 eV.", "At 633 nm, depending on the polarisation, it reflects 10% across c and 15% along c, a contrast of 6 points by the unrounded values.", "Between 0.5 and 5 eV, a small sphere of it in water absorbs with its most prominent peak at 1.01 eV, where its cross-section for each volume is 87 μm² per μm³ and ε is −3.4 + 0.81i for the polarisation that absorbs most. The sphere's plasmon needs ε₁ near −3.5 and a small ε₂.", "From 0.3 eV, the lowest energy that is looked at, to 1.23 eV the crystal is hyperbolic: ε₁ is negative for one polarisation and positive for another, and in both larger in size than ε₂. The loss matters least at 0.77 eV, where ε is −9.3 + 1.8i across c and 4.5 + 0.02i along c. Its upper end is set by the negative ε₁, and just beyond it ε is −0.41 + 0.47i across c.", "The remaining notes are on the crystal's structure and ground state.", "The ground state's Fermi level lies about 0.7 eV below a gap of about 3.3 eV, with 1 hole between them for every 12 atoms.", "By the formula's charges, its Bi has a partly filled s shell, so in the real crystal those ions may split into two valences and open a gap. In our tests BaBiO₃, SrBiO₃ and BiO₂ were metals with one Bi site, but had gaps in lower forms with two."]}, "run_times": {"this_property": ["r²SCAN single point with independent-particle optics (12 atoms, 8×8×8 k-mesh, 93 bands, k·p interpolation between the k-points): 53 s on 4 vCPUs (AMD EPYC)."]}}